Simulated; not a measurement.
{"formula": "Ba3Sc2O6", "space_group": "I4/mmm", "property": "infrared spectrum", "method": {"name": "r²SCAN, from the harmonic vibrations at Γ and the Born charges", "program": "dft", "known_error": "In our tests of r²SCAN on 200 measured infrared and Raman lines of 41 crystals, half of the frequencies were within 1.6% and nine in ten within 7%, soft ones worst, but no intensity was compared with a measurement."}, "notes": ["By symmetry, the optical modes are 4A1g + B1g + 5Eg, seen in Raman spectra alone; 4A2u + 5Eu, seen in infrared spectra alone; and B2u, seen in neither.", "The lines are at their harmonic, transverse frequencies. Stability away from Γ wasn't calculated. Only some are described one by one, mostly the strongest. Intensities are areas, averaged over directions and for a mole of the formula as it's written. A relative one has the largest as 100, and is null where symmetry forbids the line. Brackets give the direction of the field that is absorbed. Only the main shares of the kinetic energy are given. A line with no motion named may still stretch bonds.", "The remaining notes are on the crystal's structure and ground state.", "The gap in r²SCAN is typically 20 to 30% too narrow, by our tests."], "values": {"infrared_active_lines": 9, "strongest_line_cm-1": 297, "its_intensity_km_per_mol": 4071, "total_intensity_km_per_mol": 9333, "highest_polar_longitudinal_frequency_cm-1": 681, "lines": [{"frequency_cm-1": 68, "symmetry": "Eg", "relative_intensity": null, "raman_active": true, "kinetic_energy": "Ba 82%"}, {"frequency_cm-1": 87, "symmetry": "Eu (⊥ c)", "relative_intensity": 2, "raman_active": false, "kinetic_energy": "Ba 97%"}, {"frequency_cm-1": 137, "symmetry": "A2u (∥ c)", "relative_intensity": 8, "raman_active": false, "kinetic_energy": "Ba 64%, O 25%"}, {"frequency_cm-1": 148, "symmetry": "Eu (⊥ c)", "relative_intensity": 26, "raman_active": false, "kinetic_energy": "O 56%, Ba 28%, Sc 17%"}, {"frequency_cm-1": 159, "symmetry": "A2u (∥ c)", "relative_intensity": 11, "raman_active": false, "kinetic_energy": "Ba 64%, O 21%"}, {"frequency_cm-1": 297, "symmetry": "Eu (⊥ c)", "relative_intensity": 100, "raman_active": false, "kinetic_energy": "O 51%, Sc 49%", "motion": "stretches Sc–O"}, {"frequency_cm-1": 395, "symmetry": "A2u (∥ c)", "relative_intensity": 17, "raman_active": false, "kinetic_energy": "O 55%, Sc 43%"}, {"frequency_cm-1": 449, "symmetry": "Eu (⊥ c)", "relative_intensity": 36, "raman_active": false, "kinetic_energy": "O 95%", "motion": "stretches Sc–O"}, {"frequency_cm-1": 598, "symmetry": "A2u (∥ c)", "relative_intensity": 28, "raman_active": false, "kinetic_energy": "O 83%, Sc 16%", "motion": "stretches Sc–O"}, {"frequency_cm-1": 637, "symmetry": "A1g", "relative_intensity": null, "raman_active": true, "kinetic_energy": "O 72%, Sc 27%", "motion": "stretches Sc–O"}], "all_absorbing_lines_cm-1": [87, 137, 148, 159, 215, 297, 395, 449, 598], "their_relative_intensities": [2, 8, 26, 11, 0, 100, 17, 36, 28]}, "structure": {"cell": {"a": 4.15, "c": 21.412}, "sites": [["Ba", "2a", 0, 0, 0], ["Ba", "4e", 0, 0, 0.1817], ["Sc", "4e", 0, 0, 0.3971], ["O", "4e", 0, 0, 0.3058], ["O", "8g", 0, 0.5, 0.0856]], "relaxed_in": "r²SCAN", "starting_structure": "a calculated one, made by putting other elements into a structure from the Materials Project or the Crystallography Open Database and relaxing it with the learned potential PET-OMat"}, "ground_state": {"method": "r²SCAN", "program": "dft", "energy_above_hull_meV_per_atom": 0, "magnetic_order": "none"}, "notes_on_the_results": {"notes": ["The Born charges, as means over directions and each element's atoms, are 2.64 for Ba, 3.50 for Sc and −2.49 for O."]}, "run_times": {"this_property": ["r²SCAN DFPT Γ-point phonons, permittivity and Born charges with their ground state (11 atoms, 100 k-points): 2.2 min on 16 vCPUs (AMD EPYC)."]}}